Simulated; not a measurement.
{"formula": "Sr4Ru3O10", "space_group": "I4/mmm", "property": "magnetic ground state among collinear orders", "method": {"name": "r²SCAN", "program": "dft", "known_error": "On oxides and halides that come out as metals without a U in our tests, it told rightly whether a magnet has a net moment or is an antiferromagnet in 25 of 44, and gave moments to 32 of 38 that have no magnetic order. Its competing phases and elements may have used one too. Put on one zero, their energies agreed within 0.13 meV per atom in nine of ten, but about one magnetic run in fifty ended in another state."}, "notes": ["The moments are spins alone, and a site's is that within a sphere whose radius is about 0.4 of its atom's shortest bond. That holds only a third to three quarters of a 4d or 5d ion's spin.", "A label such as Ru1 counts that element's sites, in the structure's order.", "Without a U, r²SCAN can turn an insulating oxide or halide with moments into a metal.", "r²SCAN can give a metal moments that are too large, or that the real one lacks, and can choose the wrong order."], "caution": "Some of these results are doubtful; see the notes after them.", "values": {"magnetic_order": "ferromagnetic", "kind_of_order_is_decided_in_this_method": false, "net_moment_μB_per_formula_unit": 6.07, "magnetisation_T": 0.32, "site_moments_μB": {"Ru1": 1.19, "Ru2": 1.08, "O1": 0.17, "O2": 0.18, "O3": 0.05, "O4": 0.18}, "spin_polarisation_at_fermi_level_percent": -87, "list_of_orders": [{"order": "parallel spins", "energy_meV_per_magnetic_atom": 0}, {"order": "spins opposed in none of the Ru1–Ru1 pairs at 3.93 Å, none of the Ru2–Ru2 pairs at 3.93 Å, none of the Ru1–Ru2 pairs at 3.98 Å and all of the Ru2–Ru2 pairs at 6.78 Å", "energy_meV_per_magnetic_atom": 0.4}, {"order": "spins opposed in 1/4 of the Ru1–Ru1 pairs at 3.93 Å, 1/4 of the Ru2–Ru2 pairs at 3.93 Å, none of the Ru1–Ru2 pairs at 3.98 Å and 1/4 of the Ru2–Ru2 pairs at 6.78 Å", "energy_meV_per_magnetic_atom": 21}, {"order": "spins opposed in all of the Ru1–Ru1 pairs at 3.93 Å, all of the Ru2–Ru2 pairs at 3.93 Å, all of the Ru1–Ru2 pairs at 3.98 Å and half of the Ru2–Ru2 pairs at 6.78 Å (0.6 to 1.0 μB on Ru)", "energy_meV_per_magnetic_atom": 218}]}, "structure": {"cell": {"a": 3.929, "c": 28.294}, "sites": [["Sr", "4e", 0, 0, 0.2975], ["Sr", "4e", 0, 0, 0.4309], ["Ru", "2a", 0, 0, 0], ["Ru", "4e", 0, 0, 0.1407], ["O", "4c", 0, 0.5, 0], ["O", "4e", 0, 0, 0.0691], ["O", "4e", 0, 0, 0.2113], ["O", "8g", 0, 0.5, 0.1393]], "relaxed_in": "r²SCAN", "starting_structure": "a calculated one from the Alexandria database"}, "ground_state": {"method": "r²SCAN", "program": "dft", "energy_above_hull_meV_per_atom": 11}, "notes_on_the_results": {"notes": ["By their coarse meshes of k-points, the list's energies can be several meV off.", "The polarisation is averaged over about 0.1 eV, and is negative since it favours the minority spin.", "The crystal lies 11 meV per atom above another structure of this formula, a measured one (COD 1531229) in space group Cmce.", "The magnetic order is undecided, since the lowest states are too close to rank with confidence. One of them has opposed spins and no net moment, and the values are for another. The pairs that O bridges at over 140° are Ru–O–Ru at 3.93 Å (178 to 180°) and 3.98 Å (180°).", "This is the lowest state found from 12 collinear starts. The list's distances and energies, per Ru, are from rougher runs with fewer k-points, on the structure relaxed from parallel spins. With the full k-points, and relaxed only where that promised a gain, the best other state lies 1.8 meV per Ru higher. The list leaves out further states, from +34 up.", "The ground state leaves out spin–orbit coupling, which is strong on Ru, and can change or remove the moments, and with them the order and any gap."]}}